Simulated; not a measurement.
{"formula": "Sc3AgZn8", "space_group": "R3m", "property": "Bader charges", "method": {"name": "r²SCAN, with Bader's analysis of the density", "program": "our DFT code", "known_error": "In our tests on over 100 crystals, our DFT code's and VASP's mean charges of an element differed by 0.01 e in the median, and by about 0.3 e at most, in perchlorates, where our DFT code's match a calculation with all the electrons."}, "notes": ["Sites are numbered by element in the order of the structure's list, and are given only where an element's atoms differ by 0.05 e or more.", "A Bader charge is not an oxidation state: in a salt it's usually smaller, and in an alloy it also counts how the atoms share the space.", "Our own script averages the atoms' charges, and gives any maximum of the density on a bond between two like atoms of a non-metal or metalloid to those atoms.", "Electrons between the atoms, as in an electride, count as an atom's unless the density has a maximum there."], "structure": {"cell": {"a": 5.139, "c": 25.374}, "sites": [["Sc", "3a", 0, 0, 0], ["Sc", "3a", 0, 0, 0.1252], ["Sc", "3a", 0, 0, 0.5049], ["Ag", "3a", 0, 0, 0.6267], ["Zn", "3a", 0, 0, 0.3136], ["Zn", "3a", 0, 0, 0.8148], ["Zn", "9b", 0.1658, 0.8342, 0.3976], ["Zn", "9b", 0.1664, 0.8336, 0.8972]], "relaxed_in": "r²SCAN", "starting_structure": "a calculated one from the Alexandria database"}, "values": {"mean_charges_e": {"Sc": 1.47, "Ag": -0.43, "Zn": -0.5}, "charges_of_unlike_sites_e": {"Sc1": 1.51, "Sc2": 1.43, "Sc3": 1.46, "Zn1": -0.25, "Zn2": -0.73, "Zn3": -0.57, "Zn4": -0.43}, "mean_basin_volumes_Å3": {"Sc": 12.2, "Ag": 20.9, "Zn": 17.0}}, "ground_state": {"method": "r²SCAN", "program": "our DFT code", "energy_above_hull_meV_per_atom": 25, "magnetic_order": "none"}, "run_times": {"this_property": ["Our DFT code, r²SCAN single point with Bader charges (12 atoms, 500 k-points): 65 s on 4 vCPUs (Intel Xeon)."]}}